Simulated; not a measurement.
{"formula": "BiCdS2Br", "space_group": "C2/m", "property": "point defect", "of": {"defect": "Cd on Bi's site"}, "method": {"name": "r²SCAN supercell at one k-point, searched from several starting structures in PBEsol, corrected for its size, and set against HSE06's band edges", "program": "VASP 6.6.1, with our DFT code for the band edges and the permittivity, and pydefect 0.10.1 for the correction", "known_error": "This sort of defect wasn't checked systematically, but donors' levels deeper than 0.1 eV were 0.4 eV from measured ones on average, and anion vacancies' 0.6 eV, and localised holes were up to 0.8 eV too deep; formation energies were 0.5 eV off for Schottky and Frenkel pairs, nearly all in halides, and a like calculation of neutral oxygen vacancies was 0.8 eV off."}, "notes": ["Charges from +1 to −1 were calculated, in a supercell of 50 atoms whose images lie 9.7 Å apart. There, at one mean-value k-point, away from Γ, VASP relaxed nine defect structures with PBEsol, and then, with r²SCAN, the best at each charge that the defect held. A relaxation stops, often at its first step in the second functional, once it is predicted to gain under 4 meV more in the first or 8 meV in the second, and that gain is counted. One that runs out of steps may have up to 50 meV left. The size correction (after Kumagai and Oba) uses a static permittivity of 15 to 53 by axis.", "The remaining notes are on the crystal's structure and ground state.", "Without spin–orbit coupling, the gap in r²SCAN of a compound of Pb, Bi or Po can be far wider than the real one, as it is in PbTe and Bi₂Te₃.", "With spin–orbit coupling a gap in r²SCAN is usually too narrow, so it needn't be nearer the real one than the gap without."], "caution": "Some of these results are doubtful; see the notes after them.", "structure": {"cell": {"a": 13.073, "b": 4.03, "c": 9.656, "beta": 91.58}, "sites": [["Bi", "4i", 0.283, 0, 0.1941], ["Cd", "2a", 0, 0, 0], ["Cd", "2c", 0, 0, 0.5], ["S", "4i", 0.0812, 0, 0.7564], ["S", "4i", 0.3563, 0, 0.9464], ["Br", "4i", 0.3625, 0, 0.57]], "relaxed_in": "r²SCAN", "starting_structure": "a measured one from the Crystallography Open Database"}, "values": {"host_band_gap_eV": 2.58, "stable_charges": [1, 0, -1], "transition_levels": [{"charges": "+1/0", "above_valence_band_eV": 0.48, "below_conduction_band_eV": 2.1}, {"charges": "0/-1", "above_valence_band_eV": 0.51, "below_conduction_band_eV": 2.07, "kind": "hole localised at the defect"}], "formation_energy_with_fermi_level_at_valence_band_top_eV": {"+1": 1.39, "0": 1.87, "-1": 2.38}, "formation_energy_with_fermi_level_in_mid_gap_eV": 1.09, "growth_for_these_energies": {"favours_the_defect": "most", "chemical_potentials_from_elements_at_0_K_eV": {"Cd": -1.04, "Bi": -0.29}, "in_equilibrium_with": ["Br₂ gas at 1000 K and 1 bar", "solid CdS from the Materials Project"]}, "opposite_growth": {"chemical_potentials_from_elements_at_0_K_eV": {"Cd": -0.94, "Bi": 0.0}, "in_equilibrium_with": ["elemental Bi", "solid BiSBr from the Materials Project", "solid Bi₂S₃ from the Materials Project"], "adds_to_formation_energy_eV": 0.2}, "unpaired_electrons": {"+1": 0, "0": 1, "-1": 0}, "capture_of_a_carrier": {"charge_before": 0, "captures": "electron", "zero_phonon_line_eV": 2.07, "relaxation_energy_eV": 0.78, "mean_phonon_energy_meV": 24, "huang_rhys_factor": 32.2, "classical_barrier_to_nonradiative_capture_eV": 0.53, "emission_peak_if_radiative_eV": 1.29, "emission_width_at_300_K_eV": 0.49}}, "ground_state": {"method": "r²SCAN", "program": "our DFT code", "energy_above_hull_meV_per_atom": 0, "magnetic_order": "none"}, "notes_on_the_results": {"notes": ["Aligned by the mean electrostatic potential, HSE06's valence-band top lies 0.36 eV below r²SCAN's, and its conduction-band bottom 0.09 eV above r²SCAN's, whose gap is 2.13 eV with the supercell's settings. These values leave out spin–orbit coupling, which narrows the ground state's gap by 0.43 eV. Unless it is said below, a deep level stays put while those edges move, so its depth changes by that edge's shift.", "At the level (0/−1) the hole is localised on and around one S (one with 2 Bi and 3 Cd neighbours). Its energy is taken from the orbital that it empties, in the distorted cell with that orbital filled, since r²SCAN would spread it out, and moves with the valence-band top from r²SCAN to HSE06.", "At a charge of −1, it has 5 S at 2.57 to 2.90 Å, where Bi had 5 S at 2.60 to 3.01 Å, and lies 0.3 Å off the site. At a charge of +1, it has 4 S at 2.68 to 2.72 Å, where Bi had 5 S at 2.60 to 3.01 Å (of which 1 S is now 3.40 Å away), and lies 0.3 Å off the site, and one S atom has moved 0.8 Å away from the defect's site, and one Br and one S have formed a bond of 2.25 Å. At a charge of 0 the defect has the localised hole. 40% of its orbital is on one S, with 33% on one Br nearby. The S's 3 bonds to Cd, of 2.57 to 2.78 Å, lengthen by between 0.03 and 0.19 Å, and its 2 bonds to Bi, of 2.88 Å, lengthen by 0.11 Å. The S moves 0.20 Å relative to those neighbours. Of the atoms that hold it, one Br and one S close from 3.51 to 2.98 Å.", "At a charge of 0 the defect can capture an electron from the conduction-band bottom, which frees 2.07 eV. The atoms then move, by 5.6 amu^½ Å in mass-weighted distance, and give 0.78 eV to phonons, so the emission peaks at 1.29 eV. Of that relaxation, 0.20 eV is the correction for the cell's size, mostly for the ions' polarisation beyond it. The motion and its forces are only those within the cell. By the forces that set off that motion, the phonons' mean energy is 24 meV, and so the Huang–Rhys factor is 32. That makes the band 0.32 eV wide at half its height in the cold, and 0.49 eV at 300 K. The two states' parabolas cross 0.53 eV up, which is the classical barrier to capture without light. Any error in HSE06's gap passes into these energies. Stiff modes rule the phonons' mean energy, so the Huang–Rhys factor is a lower bound. In our tests in GaN, this method's emission peaks were 0.15 to 0.9 eV too low.", "Br₂ is taken as no richer than at 1000 K and 1 bar, and all else is at 0 K. With the Fermi level less than 0.20 eV below the conduction-band bottom its energy is below zero, so it would form until it had pushed the Fermi level back.", "The charge 0 is stable by only 0.02 eV, which is within this method's error, so it may not be stable at all. This Cd has no valence electron left to give once the defect's charge is −1, so at +1 the further holes are on the host's atoms. Only the nearest neighbours are listed, so longer bonds may be left out. In such a compound of Bi, HSE06's gap may be too wide as well as too narrow, and the levels' depths err with it. The edges' error also passes into the formation energies of charged states, and of those with a shallow or localised carrier."]}, "run_times": {"this_property": ["Our DFT code, r²SCAN single point, 2 runs (10 atoms): 8 s (40 k-points) and 15 s (162 k-points) on 4 vCPUs (AMD EPYC).", "Our DFT code, HSE06 single point with band energies (10 atoms, 48 k-points, bands at 1 k-point): 42 s on 16 vCPUs (AMD EPYC).", "Our DFT code, r²SCAN single point with band energies (10 atoms, 96 k-points, bands at 4 k-points): 19 s on 4 vCPUs (Intel Xeon).", "Our DFT code, r²SCAN DFPT Γ-point phonons, permittivity and Born charges with their ground state (10 atoms, 60 k-points, further k-points of its own for the field's response): 53 s on 16 vCPUs (AMD EPYC).", "pydefect, finite-size charge corrections, 14 runs: 2 to 4 s each on 4 vCPUs, summing to 39 s.", "Its runs, timed or not, include those on the perfect crystal, and any on an element, but not those behind its hull of competing phases."]}}